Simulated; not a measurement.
{"formula": "SrVTeO6", "space_group": "P-31c", "property": "lattice thermal conductivity", "of": {"temperature_K": 300}, "method": {"name": "the phonons' Boltzmann equation with three-phonon, four-phonon and isotope scattering but none by spins, and wave-like tunnelling between branches, on forces from r²SCAN", "program": "The DFT code, phono3py 4.13 and FourPhonon 1.3, with our own scripts for the force constants", "known_error": "In our test of r²SCAN near 300 K on 44 crystals that are bonded in three dimensions, it lay typically 13% above single crystals' measured values and 50% above polycrystals', and one in ten was off by a factor of 2. None of those was a metal or a magnet, or held hydrogen."}, "notes": ["The crystal is taken as perfectly ordered, and any mixing of its elements on one kind of site, as in a solid solution, would usually lower the conductivity, and greatly if their masses differ widely.", "The conductivity is a mean over directions, for the perfect lattice as it is at 0 K, whether or not that survives to this temperature.", "The force constants were fitted to the forces in 40 randomly displaced supercells, with Born charges found by perturbation theory with PBEsol+U, on the crystal as relaxed in that, with a U of 2.4 eV on V.", "The strongest bonds set the cubic forces' share, which says little of a loosely held atom.", "The carriers' medians are weighted by the heat that each mode carries, and that of the free path needn't be the product of the other two. These medians follow whichever modes still carry the heat, so more scattering can raise them.", "Branches are counted from the lowest at each wavevector.", "The phonons' mesh has 405 wavevectors, and a listed mode's share of the heat is that of all its equivalent wavevectors together. The modes nearest Γ also stand for the longer waves that the mesh misses, so their shares, and those of the lowest frequencies, depend on the mesh.", "Tunnelling between branches is in the conductivity, and is left out of the shares of the heat and of the medians.", "The heat capacity and the diffusivity too are the vibrations' alone.", "Wavevectors q are in the reciprocal axes of the conventional cell.", "The values leave out spin–orbit coupling.", "The remaining notes are on the crystal's structure and ground state.", "r²SCAN can choose the wrong magnetic order, or give one to a crystal that really has none."], "caution": "The crystal's structure or ground state is in some doubt; see the notes after the results.", "values": {"conductivity_W_per_m_K": 3.5, "conductivity_by_axis_W_per_m_K": {"a": 3.9, "b": 3.9, "c": 2.6}, "isotopically_pure_conductivity_W_per_m_K": 3.5, "conductivity_in_100_nm_grains_W_per_m_K": 2.7, "conductivity_by_axis_within_one_100_nm_grain_W_per_m_K": {"a": 3.2, "b": 3.2, "c": 1.8}, "frequency_below_which_heat_is_carried_in_100_nm_grains_cm-1": {"50%": 69, "90%": 203}, "percent_of_heat_by_the_lowest_three_branches_in_100_nm_grains": 48, "lattice_thermal_diffusivity_mm2_per_s": 1.5, "isochoric_heat_capacity_MJ_per_m3_K": 2.26, "heat_carriers": {"median_free_path_nm": 20, "median_speed_km_per_s": 3.0, "median_lifetime_ps": 6.3, "percent_of_heat_capacity_that_carries_half_the_heat": 0.94}, "frequency_below_which_heat_is_carried_cm-1": {"50%": 62, "90%": 181}, "percent_of_heat_by_frequency_cm-1": {"0 to 50": 28, "50 to 100": 50, "100 to 150": 8, "150 to 200": 6, "200 to 250": 1, "250 to 300": 1, "300 to 350": 1, "over 350": 4}, "percent_of_heat_by_branch": {"1": 15, "2": 19, "3": 20, "4": 13, "5": 9, "6": 3, "7 to 54": 20}, "modes_that_carry_the_most_heat": [{"branch": 3, "at": "q = (1/9, 0, 0)", "equivalent_wavevectors": 6, "frequency_cm-1": 57, "speed_km_per_s": 6.6, "lifetime_ps": 13, "percent_of_heat": 8.7}, {"branch": 4, "at": "q = (1/9, 0, 1/5)", "equivalent_wavevectors": 12, "frequency_cm-1": 62, "speed_km_per_s": 5.8, "lifetime_ps": 8.9, "percent_of_heat": 7.5}, {"branch": 3, "at": "q = (0, 0, 1/5)", "equivalent_wavevectors": 2, "frequency_cm-1": 30, "speed_km_per_s": 4.7, "lifetime_ps": 80, "percent_of_heat": 6.9}, {"branch": 2, "at": "q = (1/9, 0, 1/5)", "equivalent_wavevectors": 12, "frequency_cm-1": 33, "speed_km_per_s": 3.5, "lifetime_ps": 14, "percent_of_heat": 4.4}, {"branch": 1, "at": "q = (1/9, 0, 1/5)", "equivalent_wavevectors": 12, "frequency_cm-1": 30, "speed_km_per_s": 3.2, "lifetime_ps": 16, "percent_of_heat": 4.1}, {"branch": 5, "at": "q = (1/9, 0, 2/5)", "equivalent_wavevectors": 12, "frequency_cm-1": 74, "speed_km_per_s": 4.8, "lifetime_ps": 6.2, "percent_of_heat": 2.9}, {"branch": 2, "at": "q = (1/9, 0, 0)", "equivalent_wavevectors": 6, "frequency_cm-1": 31, "speed_km_per_s": 3.7, "lifetime_ps": 11, "percent_of_heat": 2.4}, {"branch": 2, "at": "q = (1/9, 0, 2/5)", "equivalent_wavevectors": 12, "frequency_cm-1": 48, "speed_km_per_s": 3.0, "lifetime_ps": 11, "percent_of_heat": 1.9}], "heat_capacity_weighted_anharmonic_linewidth_percent_of_frequency": 3.5, "cubic_forces_at_classical_thermal_displacements_percent_of_harmonic": 15, "four_phonon_percent_of_heat_carrying_phonons_scattering": 4, "tunnelling_percent_of_conductivity": 11}, "structure": {"cell": {"a": 5.165, "c": 10.699}, "sites": [["Sr", "2b", 0, 0, 0], ["V", "2c", "1/3", "2/3", 0.25], ["Te", "2d", "2/3", "1/3", 0.25], ["O", "12i", 0.0004, 0.3881, 0.6487]], "relaxed_in": "r²SCAN", "starting_structure": "a calculated one from the Alexandria database"}, "ground_state": {"method": "r²SCAN", "program": "dft", "energy_above_hull_meV_per_atom": 22, "magnetic_order": "antiferromagnetic"}, "notes_on_the_results": {"notes": ["The forces are those of the antiferromagnetic state that was calculated, at 0 K. Its spins then have less symmetry than the crystal, so the fit averages the force constants over their domains, and misses the harmonic forces by 2.3%. Heat that the spins carry is left out, and so is their scattering of phonons. That scattering would lower the lattice's part, above all where the spins are disordered. In our test at 300 K, MnF₂, MnO and MnTe, and NiO and Fe₂O₃ with a U, came out at 0.7 to 1.4 times their measured conductivities, but Cr₂O₃ at 3.4 times.", "The conductivity would be 4% higher without four-phonon scattering, and unchanged in the relaxation-time approximation.", "Our own correction for the longest sound waves, which phono3py's mesh samples poorly, gives 13% of the conductivity.", "The grains' walls are taken to scatter every phonon. The conductivity in grains includes 0.38 W/(m K) of tunnelling, which was calculated again with the walls' scattering added to the modes' widths. The values by axis within one grain include tunnelling.", "Tunnelling isn't calculated again for the mean values without four-phonon scattering and with one isotope of each element, but is held at 0.38 W/(m K).", "By the fitted force constants, the lowest optical mode at Γ is 66 cm⁻¹, moving the atoms mostly perpendicular to c, with 48% of its kinetic energy on Te, 34% on O and 18% on V; and the lowest mode of the waves that double the cell, at A, is 42 cm⁻¹, moving the atoms mostly perpendicular to c, with 37% of its kinetic energy on Te, 28% on O, 20% on Sr and 15% on V. A mode can be low because its atoms are heavy, so these shares needn't show which atom is held most loosely.", "A separate calculation of its harmonic spectrum, by frozen waves, found no imaginary mode at its own wavevectors.", "The remaining notes are on the crystal's structure and ground state.", "Without a U, the gap in r²SCAN of a compound with moments on an open d shell can be several times too narrow."]}, "run_times": {"this_property": ["Drawing of randomly displaced supercells: 3 s on 4 vCPUs (AMD EPYC).", "r²SCAN single point, 44 runs (spin-polarised): from 54 s (108 atoms, 2×2×2 k-mesh) to 11 min (180 atoms, 9 k-points) on 16 vCPUs, summing to 93 min.", "PBEsol+U single point, 3 runs (36 atoms, spin-polarised): from 10 s (24 k-points) to 21 s (90 k-points) on 16 vCPUs, summing to 43 s.", "PBEsol+U search for the lowest filling of the orbitals (36 atoms, 6 k-points, spin-polarised, light settings): 3.7 min on 4 vCPUs (Intel Xeon).", "PBEsol+U relaxation (36 atoms, 24 k-points, spin-polarised, 6 steps): 15 s on 16 vCPUs (AMD EPYC).", "PBEsol+U single point with band energies, 2 runs (36 atoms, 90 k-points, spin-polarised): 28 s (bands at 33 k-points) and 59 s (bands at 55 k-points) on 16 vCPUs (AMD EPYC).", "PBEsol+U DFPT permittivity and Born charges with their ground state (36 atoms, 54 k-points, further k-points of its own for the field's response, spin-polarised): 2.5 min on 16 vCPUs (Intel Xeon).", "phono3py and FourPhonon, phonon Boltzmann transport with three-phonon scattering and randomly sampled four-phonon processes, after a fit of force constants to given forces (18 atoms, 405 three-phonon q-points): 3.9 min on 16 vCPUs (AMD EPYC).", "Together these used 27 vCPU-hours."]}}